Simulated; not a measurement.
{"property": "XPS core-level shifts at a defect", "host": "zinc-blende InP", "formula": "InP", "space_group": "F-43m", "defect": "Sc on a site of In", "symbol": "Sc_In(0)", "charge": 0, "series": ["Core-level shifts of the host's atoms around a guest on a site of In in zinc-blende InP"], "method": "Every value is calculated by DFT, and not measured, in the plane-wave PAW program VASP 6.6.1. The cell has 216 sites, on a lattice from r²SCAN in our DFT code, with one mean-value k-point, a cutoff of 320 eV and the PAW files In, P_GW and Sc_sv. The In that gets a hole has In_d instead, whose d shell is in the valence, both with the hole and without, but not in the relaxation or the table of atoms. The start is the lowest state of this charge in an earlier search of many sites, shapes and spins, in r²SCAN and HSE06. Its relaxation is in the meta-GGA r²SCAN, as a closed shell. That state's bonds, charges and core levels are used to choose at most three atoms, within 5.5 Å of the defect. On that structure, r²SCAN, the screened hybrid HSE06 and the GGA PBEsol give each one's binding energy as the difference of two total energies (ΔSCF), without and with a whole core hole. Its electron leaves the cell, the valence electrons relax, and the atoms and the other core electrons are held. The hole has no spin, and there is no spin–orbit coupling. Such an energy holds a constant of the PAW file, so only its shift is given, from a reference in the same supercell. Our own code aligns each cell with the perfect one by its far atoms' core levels, and takes out the potential of a charged defect's images, as Kumagai and Oba's point charges (Phys. Rev. B 89, 195205) in the crystal's calculated static permittivity. Bader charges are from critic2, with the smooth valence density summed in the whole density's basins, so they can differ from all-electron ones. The warm-ups start from neutral atoms' density, which in a charged cell draws a harmless warning from VASP's mixer (BRMIX).", "definitions": "A positive shift is to a higher binding energy. It's that between two peaks of one sample, with one Fermi level, in the limit of few defects. A defect that moves the Fermi level also moves all the peaks together, which isn't counted. A charged defect's own potential is counted, with no screening by free carriers or by a nearby defect of the other sign. The initial-state part is from the Kohn–Sham core level in the ground state, and the screening part is the rest, which is negative where the electrons screen the hole better than at the reference. The final state is the one that an SCF with a closed shell reached, and there are no satellites, widths or intensities. Few atoms lie beside a dilute defect, so a shift doesn't show that its peak could be seen. A small v is a vacancy.", "lab_check": "This method missed its lab check, whose mark was a mean miss of 25%. On 36 shifts of a host's atom with one or two known bonds changed, r²SCAN's mean miss was 0.63 eV, or 56% of the measured shifts' mean size (59% in HSE06 and 52% in PBEsol). Of the 34 that were measured at 0.3 eV or more, it gave 33 the right sign and 1 almost no shift, but it gave the smaller shift of Si–H in silicon the wrong sign. All are lines of O, C, Si, Ge or As, so no metal's line was checked, and none was measured at a lone defect in a bulk crystal. They are of the same bond at a surface, at an interface or in a film, where its strain, screening and charge differ. Our shift was too large in 13 of the 14 where our defect was charged (mostly O–H), and too small in 15 of the 22 where it was neutral. On 6 shifts between two forms of a guest, mostly in heavily doped or implanted samples, r²SCAN's mean miss was 2.55 eV (89%), with every sign right. Most of that miss is from two shifts in SiO₂ between forms of opposite charge, which it made about 2.5 times too large.", "known_error": "In our tests in r²SCAN, a cell about twice as large moved 35 shifts at 16 charged defects by a mean 0.02 eV (1.5% of their mean size) and at most 0.08, and 12 shifts at 6 neutral ones by a mean 0.04 eV (6%) and at most 0.15, at a deep defect in silicon. A cutoff of 600 eV with harder PAW files for the light elements moved 20 shifts by a mean 0.01 eV (0.7%). Like atoms' core levels in the perfect cells differ by up to 0.04 eV, and mostly by under 0.01, so a shift of under 0.1 eV means little. Searching 47 defects again, with three times the random moves, found a state that was over 0.1 eV lower at 5 of their 154 stable charges (3%), all in oxides.", "notes": ["Sc's own line isn't given, as this defect is the reference for Sc's other forms in this crystal.", "With one k-point, atoms that should be alike beside a deep defect in silicon can differ in their places and shifts, and the most shifted of them is the one given. This host's narrow gap probably gives it the same error.", "In our tests on a few gas molecules, the frozen core of this PAW file for P made P 2p shifts about 8% larger than all-electron ΔSCF's in PySCF."], "lines": [{"line": "P 2p", "atom": "P2", "which": "the P whose bonds the defect changes most, or one of several such, which is on or near a site of its own, 2.5 Å from the nearest part of the defect", "neighbours_in_r²SCAN": "1 Sc at 2.55 Å and 3 In at 2.56 Å", "Bader_charge_in_r²SCAN_e": -1.05, "against": "the line of P in the perfect crystal", "shift_eV": {"r²SCAN": -0.25, "HSE06": -0.26, "PBEsol": -0.25}, "agreement_between_methods": "The three methods agree on the sign. They span 0.01 eV, or 4% of their mean size.", "parts_in_r²SCAN_eV": {"initial_state": -0.35, "screening": 0.1}, "alignment_and_images_included_in_r²SCAN_eV": -0.01, "reference_sites_in_r²SCAN": [{"neighbours": "4 In at 2.56 Å", "Bader_charge_e": -0.82}]}, {"line": "In 3d", "atom": "In8", "which": "of the In at and around the defect, the one with the largest initial-state shift, which is on or near a site of its own, 4.2 Å from the nearest part of the defect", "neighbours_in_r²SCAN": "4 P at 2.56 Å", "Bader_charge_in_r²SCAN_e": 0.82, "against": "the line of In in the perfect crystal", "shift_eV": {"r²SCAN": 0.01, "HSE06": 0.01, "PBEsol": 0.0}, "agreement_between_methods": "The three methods agree that it's within 0.1 eV of zero. They span 0.01 eV.", "parts_in_r²SCAN_eV": {"initial_state": 0.01, "screening": 0.0}, "alignment_and_images_included_in_r²SCAN_eV": -0.01, "reference_sites_in_r²SCAN": [{"neighbours": "4 P at 2.56 Å", "Bader_charge_e": 0.82}]}], "structure_in_r²SCAN": {"shape": "One Sc lies on a 4-fold site of In, with 4 P at 2.55 Å.", "largest_force_eV_per_Å": 0.02, "triplet_above_the_closed_shell_at_this_structure_and_k_point_eV": 1.72, "nearest_and_most_shifted_atoms": {"columns": "atom, x, y and z (Å from the defect's middle), Bader charge (e), and initial-state shift (eV; In 3d and P 2p) from its own site in the perfect crystal, or for one of the defect's own atoms from its reference. The initial-state shifts of In are rough here, with the d shell frozen, which has moved them by up to 0.6 eV, or more than their size", "rows": ["Sc1 0.000 0.000 0.000 +1.68 –", "P2 -1.471 1.471 -1.471 -1.05 -0.35", "P3 -1.475 -1.469 1.469 -1.04 -0.34", "P4 1.469 1.475 1.469 -1.04 -0.34", "P5 1.470 -1.469 -1.475 -1.04 -0.34", "In6 -0.008 -2.956 2.956 +0.82 +0.02", "In7 2.957 -2.956 -0.008 +0.82 +0.02", "In8 2.957 0.008 2.956 +0.82 +0.02", "In9 -2.961 -0.001 2.956 +0.82 +0.02", "In10 0.002 -2.956 -2.961 +0.82 +0.02", "In11 2.956 2.961 0.002 +0.82 +0.02", "In12 0.002 2.961 2.956 +0.82 +0.02", "In13 2.956 -0.001 -2.961 +0.82 +0.02", "In14 -2.961 -2.956 0.001 +0.82 +0.02", "In15 -2.959 2.960 -0.008 +0.82 +0.02", "In16 -2.959 0.007 -2.960 +0.82 +0.02"]}, "primitive_cell_Å": ["2.9534 -2.9534 0.0000", "-2.9534 0.0000 -2.9533", "2.9534 2.9534 0.0000"], "supercell_matrix": [[-3, -6, -3], [-3, 0, 3], [-3, 0, -3]], "nearest_image_Å": 17.7}, "run_times": ["r²SCAN relaxation in VASP, with core levels and a triplet's single point (216 atoms): 1,143 s on 16 vCPUs (AMD EPYC).", "r²SCAN relaxation of the perfect cell in VASP, with core levels (216 atoms): 286 s on 16 vCPUs (Intel Xeon).", "r²SCAN single point in VASP, and its Bader charges in critic2, 2 runs (216 atoms): 403 to 446 s each on 16 vCPUs (AMD EPYC, Intel Xeon).", "r²SCAN single points without a core hole and with each, in VASP, from a semilocal warm-up, 4 runs (216 atoms): 763 to 1,601 s each on 16 vCPUs (AMD EPYC).", "HSE06 single point without a core hole, in VASP, from a semilocal warm-up, 4 runs (216 atoms): 2,159 to 2,725 s each on 16 vCPUs (AMD EPYC).", "HSE06 single point with a core hole, in VASP, from a semilocal warm-up, 4 runs (216 atoms): 2,287 to 2,913 s each on 16 vCPUs (AMD EPYC).", "PBEsol single points without a core hole and with each, in VASP, from a semilocal warm-up, 4 runs (216 atoms): 291 to 674 s each on 16 vCPUs (AMD EPYC).", "PBEsol single point without a core hole, in VASP, from a semilocal warm-up (216 atoms): 126 s on 16 vCPUs (Intel Xeon)."]}